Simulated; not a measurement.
{"film": "amorphous Y₂O₃", "guest": "Fe", "method": "Plane-wave PAW DFT in our DFT code, at Γ, in fixed periodic cells with one added atom of the guest. Many starts were proposed by a learned potential, and r²SCAN found every structure here, with a cutoff of 330 eV, coarse grids and a held total spin. Energies are single points at those structures, with a free spin and the program's search for lower electronic states, in r²SCAN, r²SCAN+rVV10 and PBEsol at 570 eV, and in HSE06 and DD-PBE0 at 510 eV. (The cutoffs are smooth, and the program's warnings quote their upper ends, 10% higher.) Another method may prefer another site, spin or path than r²SCAN's. DD-PBE0 is PBE0 with 1/ε∞ of exact exchange, here 0.26. A full shell with a wide gap was tested for a magnetic state only in r²SCAN. There is no spin–orbit coupling, and no thermal or zero-point term. A cell's highest filled and lowest empty Kohn–Sham levels are given where they lie at the guest, shifted for its images, which can put them outside the gap.", "cells": "The film is modelled by 6 periodic cells, with no surface, which were chosen from 12 for a low energy and a wide gap. First the learned potential PET-MAD-S 1.6 quenched them from the melt at a median rate of about 600 K/ps, with springs to keep hot anions from pairing. r²SCAN, in an earlier build of our DFT code, then aged each by keeping whichever of over 100 local disturbances lowered it, and r²SCAN+rVV10 relaxed it to zero stress. This record uses 1 of them. Cell 1 is left out, as its film partly crystallised during the searches.", "check_against_measurements": "We found no measured energy of solution or charge level to check these against. Ten ions' bonds in silica, two silicate glasses and As₂Se₃ were a mean of 3.7% from those in X-ray absorption, and mostly too long, which missed our mark of 3%. The measured ions have compensating charges nearby, which these lack, and six are in a glass of another composition.", "known_errors": "Cells scatter by a median 0.14 eV, and in 10 trials another seed's first search moved the stablest energy by a mean of 0.15 eV (each about 6% of a typical one), and at worst by 0.65 eV. In cells four times as large, 9 energies at charge +1 moved by a mean of 0.02 eV (about 1%), 16 at +2 by 0.10 eV (2%), and 10 at higher charges by 0.25 eV (5%), and at worst by 0.53 eV. About a tenth of charged sites have a potential that is centred away from the guest, and can be further off. VASP's r²SCAN, at the same structures, differed from 21 energies of solution by a mean of 0.04 eV (1.5%). A search twice as hard found a site over 0.1 eV lower for 16 of 81 charges, and ended that much higher for 3. Real films have rarer and deeper sites, and other defects, than a few small cells do, and their density may differ.", "film_alone": {"atoms_in_a_cell": {"O": 63, "Y": 42}, "density_g_per_cm3": 5.19, "r²SCAN_permittivity_at_Γ_as_a_median_of_three_cells": {"static": 17.87, "optical": 3.85}, "gap_at_Γ_eV": {"r²SCAN": 4.22, "r²SCAN+rVV10": 4.15, "PBEsol": 3.64, "HSE06": 5.21, "DD-PBE0": 6.03}}, "definitions": "An energy of solution is that of moving one atom from its own crystal (ferromagnetic bcc Fe, relaxed in each semilocal method on a dense mesh), or from the vacuum, to the lowest site found in a cell. Any electrons go to or from the middle of that method's gap. A real contact sets another Fermi level, and each eV higher adds the charge × 1 eV, so a negative energy needn't mean that the metal dissolves. A charge is the whole cell's, and needn't be the guest's oxidation state. Its images are corrected by Kumagai and Oba's scheme. Charges from −1 to +3 were tried. A learned potential relaxed over 100 starts in a cell, in its voids and its bonds, and at each charge r²SCAN relaxed the lowest few and some others. In cell 1 r²SCAN also started from low sites found there for Al, Au and Co. In cell 2 r²SCAN also started from low sites found there for Rh and Ni. The guest replaces no atom, so a slow reaction with the film could end lower. A charge has values only if r²SCAN leaves no loose electron, hole or spin in the film in at least half of the cells, though the film's own bonds may take up or give a pair of electrons. A level under 0 or over the gap lies in a band. Two of the film's atoms count as bonded up to 0.33 Å over their covalent radii's sum, unless both are Si, Ge, B or P and they share two or more N, O or C neighbours. A bond is listed as broken or made only if their distance also changes by over 0.5 Å, and a metal's contacts with metals, Si or Ge aren't listed.", "stablest_charge_at_mid-gap": {"r²SCAN": "+2", "r²SCAN+rVV10": "+2", "PBEsol": "+2", "HSE06": "+2", "DD-PBE0": "+2"}, "its_mean_energy_of_solution_eV": {"from_its_crystal": {"r²SCAN": -0.01, "r²SCAN+rVV10": -0.16, "PBEsol": 0.63}, "from_the_free_atom": {"r²SCAN": -4.63, "r²SCAN+rVV10": -5.05, "PBEsol": -5.03, "HSE06": -4.48, "DD-PBE0": -4.57}}, "references'_moments_μB": {"the_free_atom": 4.0, "an_atom_of_its_crystal": {"r²SCAN": 2.6, "r²SCAN+rVV10": 2.6, "PBEsol": 2.1}}, "mean_charge_levels_over_the_valence_edge_eV": {"r²SCAN": {"+3/+2": 1.75, "+2/+1": 2.9, "+1/0": 3.35}, "r²SCAN+rVV10": {"+3/+2": 1.75, "+2/+1": 2.87, "+1/0": 3.34}, "PBEsol": {"+3/+2": 1.37, "+2/+1": 2.28, "+1/0": 2.76}, "HSE06": {"+3/+2": 2.24, "+2/+1": 3.9, "+1/0": 4.29}, "DD-PBE0": {"+3/+2": 2.67, "+2/+1": 4.37, "+1/0": 4.76}}, "methods_agree_on": {"the_stablest_charge": true, "the_sign_from_its_crystal": false, "the_sign_from_the_free_atom": true}, "by_charge": {"0": {"mean_from_its_crystal_eV": {"r²SCAN": 2.03, "r²SCAN+rVV10": 1.9, "PBEsol": 2.02}, "mean_from_the_free_atom_eV": {"r²SCAN": -2.6, "r²SCAN+rVV10": -2.98, "PBEsol": -3.64, "HSE06": -1.49, "DD-PBE0": -1.47}, "r²SCAN_lowest_sites": {"cell 2": {"from_its_crystal_eV": 2.03, "film's_bonds_changed": {"broken": {"Y–O": 6}, "made": {"Y–O": 6}}, "neighbours_Å": "O 1.80, O 1.83, Y 2.63, Y 2.98", "guest's_Bader_charge_e": 0.21, "cell's_moment_μB": 2.0, "guest's_Hirshfeld_moment_μB": 2.29, "highest_filled_level": {"over_the_film's_valence_edge_eV": 2.92, "share_on_the_guest": 0.59}, "atoms_within_3.6_Å_of_the_guest_xyz": "O -1.01 -1.12 0.98; O 1.04 1.30 -0.75; Y -2.18 1.09 0.98; O 2.08 -0.93 1.54; Y 0.76 -1.89 -2.18; Y 2.98 0.35 -0.16; Y -2.43 -1.88 -0.68; O -1.59 2.76 -0.41; Y 0.32 -1.64 2.76; Y 0.75 3.19 0.44; O 0.17 -0.15 -3.35; O 2.72 -1.70 -1.01; O 1.97 1.98 2.00; O -0.64 -3.33 -1.07"}}}, "+1": {"mean_from_its_crystal_eV": {"r²SCAN": 0.78, "r²SCAN+rVV10": 0.64, "PBEsol": 1.08}, "mean_from_the_free_atom_eV": {"r²SCAN": -3.85, "r²SCAN+rVV10": -4.25, "PBEsol": -4.58, "HSE06": -3.18, "DD-PBE0": -3.21}, "r²SCAN_lowest_sites": {"cell 2": {"from_its_crystal_eV": 0.78, "charge_correction_in_that_eV": 0.1, "film's_bonds_changed": {"broken": {"Y–O": 9}, "made": {"Y–O": 8}}, "neighbours_Å": "O 1.81, O 1.84, O 2.13, Y 3.07", "guest's_Bader_charge_e": 0.68, "cell's_moment_μB": 3.0, "guest's_Hirshfeld_moment_μB": 2.81, "highest_filled_level": {"over_the_film's_valence_edge_eV": 2.03, "share_on_the_guest": 0.82}, "lowest_empty_level": {"over_the_film's_valence_edge_eV": 3.83, "share_on_the_guest": 0.4}, "atoms_within_3.6_Å_of_the_guest_xyz": "O -1.38 -0.94 0.71; O 0.91 1.34 -0.89; O 1.60 -0.76 1.19; Y -2.56 1.11 0.85; Y -0.09 -1.58 2.59; Y 2.96 0.48 -0.57; Y 0.45 -1.88 -2.39; O 2.44 -1.58 -1.29; O 1.60 2.08 1.91; Y 0.46 3.22 0.27; O -1.93 2.70 -0.61; Y -2.79 -1.89 -0.86; O -0.22 -0.14 -3.48"}}}, "+2": {"mean_from_its_crystal_eV": {"r²SCAN": -0.01, "r²SCAN+rVV10": -0.16, "PBEsol": 0.63}, "mean_from_the_free_atom_eV": {"r²SCAN": -4.63, "r²SCAN+rVV10": -5.05, "PBEsol": -5.03, "HSE06": -4.48, "DD-PBE0": -4.57}, "r²SCAN_lowest_sites": {"cell 2": {"from_its_crystal_eV": -0.01, "charge_correction_in_that_eV": 0.2, "film's_bonds_changed": {"broken": {"Y–O": 17}, "made": {"Y–O": 17}}, "neighbours_Å": "O 1.92, O 1.96, O 2.03, O 2.08", "guest's_Bader_charge_e": 1.3, "cell's_moment_μB": 4.0, "guest's_Hirshfeld_moment_μB": 3.52, "highest_filled_level": {"over_the_film's_valence_edge_eV": 1.64, "share_on_the_guest": 0.76}, "lowest_empty_level": {"over_the_film's_valence_edge_eV": 3.55, "share_on_the_guest": 0.8}, "atoms_within_3.6_Å_of_the_guest_xyz": "O -0.82 -0.99 1.42; O 1.54 0.95 0.75; O -0.33 -1.52 -1.30; O -0.60 1.16 -1.62; O -1.26 2.04 1.45; Y 0.82 -2.93 -0.06; Y -2.17 -0.57 -2.26; Y -1.97 2.56 -0.56; Y 2.86 -0.61 1.66; Y -2.02 0.41 2.66; Y 0.98 -1.02 -3.11; O 2.47 0.51 -2.36; Y 0.89 2.58 2.27"}}}, "+3": {"mean_from_its_crystal_eV": {"r²SCAN": 0.35, "r²SCAN+rVV10": 0.16, "PBEsol": 1.07}, "mean_from_the_free_atom_eV": {"r²SCAN": -4.28, "r²SCAN+rVV10": -4.73, "PBEsol": -4.58, "HSE06": -4.12, "DD-PBE0": -4.23}, "r²SCAN_lowest_sites": {"cell 2": {"from_its_crystal_eV": 0.35, "charge_correction_in_that_eV": 0.62, "film's_bonds_changed": {"broken": {"Y–O": 15}, "made": {"Y–O": 17}}, "neighbours_Å": "O 1.90, O 1.90, O 1.97, O 2.02, O 2.22", "guest's_Bader_charge_e": 1.75, "cell's_moment_μB": 5.0, "guest's_Hirshfeld_moment_μB": 4.01, "highest_filled_level": {"over_the_film's_valence_edge_eV": 0.02, "share_on_the_guest": 0.33}, "lowest_empty_level": {"over_the_film's_valence_edge_eV": 1.93, "share_on_the_guest": 0.78}, "atoms_within_3.6_Å_of_the_guest_xyz": "O 1.69 0.61 0.60; O -0.64 -1.21 1.32; O -0.50 1.02 -1.61; O -0.04 -1.54 -1.29; O -1.00 1.57 1.22; Y -1.87 2.46 -0.65; Y -2.00 -0.73 -2.35; Y -1.79 0.12 2.73; Y 0.98 -3.12 -0.13; Y 1.07 2.31 2.16"}}}}, "charges_with_no_value": {"−1": "In r²SCAN much of the spin lies in the film, away from the guest, in most or all of the cells."}, "doubts": ["Some of these results are doubtful; see the notes after them."], "notes_on_the_results": {"doubts": ["At charge 0 in cell 2, the film ends 0.11 eV lower in r²SCAN once the guest is taken out again, and that gain isn't counted.", "At charge +1 in cell 2, the film ends 0.11 eV lower in r²SCAN once the guest is taken out again, and that gain isn't counted."]}, "run_times": ["the guest's starting places, by geometry alone: 7 s on 4 vCPUs (AMD EPYC 9755).", "relaxations with a learned potential, and not DFT, 10 runs (106 atoms): 5 to 18 s each on one shared H100.", "relaxations at each charge, in r²SCAN at the searches' cutoff, in our DFT code (106 atoms): 323 s on one H100.", "relaxations at each charge, in r²SCAN at the searches' cutoff, in our DFT code, 5 runs (106 atoms): 971 to 2,277 s each on 4 vCPUs (AMD EPYC, AMD EPYC 9755).", "single points in r²SCAN, then r²SCAN+rVV10, then PBEsol, with the search for lower states, in our DFT code, 5 runs (105 to 106 atoms): 120 to 742 s each on 8 vCPUs (AMD EPYC, AMD EPYC 9755).", "single points in HSE06, then DD-PBE0, with the search for lower states, in our DFT code (105 atoms): 14 s on one H200.", "relaxations of the film with the guest taken out, in r²SCAN at the searches' cutoff, in our DFT code (105 atoms): 601 s on 4 vCPUs (AMD EPYC 9755).", "single points in r²SCAN, with the search for lower states, in our DFT code (105 atoms): 429 s on 8 vCPUs (AMD EPYC 9755).", "single points in HSE06, then DD-PBE0, with the search for lower states, in our DFT code, 4 runs (106 atoms): 31 to 57 s each on one H100.", "the free atom in r²SCAN, in our DFT code (1 atoms): 56 s on 8 vCPUs (AMD EPYC).", "the free atom in r²SCAN+rVV10, in our DFT code (1 atoms): 90 s on 8 vCPUs (AMD EPYC).", "the free atom in PBEsol, in our DFT code (1 atoms): 75 s on 8 vCPUs (AMD EPYC).", "the free atom in HSE06, in our DFT code (1 atoms): 60 s on 8 vCPUs (AMD EPYC).", "the free atom in DD-PBE0, in our DFT code (1 atoms): 126 s on 8 vCPUs (AMD EPYC 9755).", "the guest's own crystal, relaxed in r²SCAN, in our DFT code (1 atoms): 8 s on 8 vCPUs (AMD EPYC).", "the guest's own crystal, relaxed in r²SCAN+rVV10, in our DFT code (1 atoms): 10 s on 8 vCPUs (AMD EPYC).", "the guest's own crystal, relaxed in PBEsol, in our DFT code (1 atoms): 7 s on 8 vCPUs (AMD EPYC)."]}